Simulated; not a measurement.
{"formula": "NbFe4In", "space_group": "F-43m", "property": "electric field gradients and quadrupole couplings", "method": {"name": "r²SCAN", "program": "dft", "known_error": "In our tests on 74 crystals, none a known magnet or with a U, 83 quadrupole couplings lay typically 10% from the measured ones, but small ones can be far off, and in four salts with nearly degenerate d orbitals Fe's Mössbauer splittings were mostly 1.6 to 3 times too large."}, "notes": ["The gradients are for atoms at rest. Vzz is the tensor's principal value of largest size.", "Spin–orbit coupling is left out, which can move the gradients at and beside In. In our tests it moved some heavy elements' by next to nothing, and Bi's in Bi₂Se₃ by over half.", "The gradients are those of the magnetic state, whose order, uneven filling of the orbitals or slight distortion can give a site a gradient or an asymmetry that the structure's symmetry forbids. Where it makes a site's atoms differ, the largest is given.", "The remaining notes are on the crystal's structure and ground state.", "r²SCAN puts the magnetic metals Cr, Fe and Co too low in energy beside many of their compounds, so one that has been made can seem unstable, most of all where that element is among its competing phases.", "r²SCAN can give a metal moments that are too large, or that the real one lacks, and can choose the wrong order."], "values": {"sites": {"Nb": {"Vzz_1e21_V_per_m2": 0.0}, "Fe": {"Vzz_1e21_V_per_m2": -9.42, "asymmetry": 0.0, "Vzz_axis": "along ⟨111⟩"}, "In": {"Vzz_1e21_V_per_m2": 0.0}}}, "structure": {"cell": {"a": 6.946}, "sites": [["Nb", "4a", 0, 0, 0], ["Fe", "16e", 0.6252, 0.6252, 0.6252], ["In", "4c", 0.25, 0.25, 0.25]], "relaxed_in": "r²SCAN", "starting_structure": "a calculated one from the Alexandria database"}, "ground_state": {"method": "r²SCAN", "program": "dft", "energy_above_hull_meV_per_atom": 25, "magnetic_order": "ferrimagnetic"}, "notes_on_the_results": {"notes": ["Among the atoms of Fe, Vzz lies along 4 different directions.", "By Löwdin's projections, Fe's d orbitals hold 6.78 electrons, and dxy + dx²−y² − (dxz + dyz)/2 − dz² is −0.19, with z along the axis of Vzz. These counts move charge from anions to cations, so they compare only between sites with like neighbours, and to about 0.03 electron. A positive imbalance makes Vzz more positive, but uneven p orbitals, which aren't counted, often outweigh it."]}, "run_times": {"this_property": ["r²SCAN single point with electric field gradients (6 atoms, 17×17×17 k-mesh, spin-polarised): 32 s on 16 vCPUs (AMD EPYC).", "r²SCAN single point with electric field gradients (6 atoms, 13×13×13 k-mesh, spin-polarised): 61 s on 4 vCPUs (AMD EPYC).", "r²SCAN single point (6 atoms, 1,024 k-points, spin-polarised): 35 s on 4 vCPUs (AMD EPYC).", "Together these used 15 vCPU-minutes."]}}